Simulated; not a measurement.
{"formula": "ScTiC2", "space_group": "P6_3/mmc", "property": "orbital make-up of the electronic states", "method": {"name": "r²SCAN, with Löwdin's projections of the states", "program": "our DFT code", "known_error": "In our tests on 61 crystals, our DFT code and VASP agreed within 0.05 eV on a centre and 1 point on a share nine times in ten, but another choice of orbitals often changes a share by 10 to 60% of itself, and typically moves a centre by 0.1 eV, or by 0.3 for an early metal's d and 0.7 for a metal's p."}, "notes": ["Our DFT code projects the states on free atoms' orbitals, made orthogonal by Löwdin's method, and our own script averages over energy, so counts and shares are approximate.", "A shell's centre is the mean energy of the middle 80% of its filled states, over all its element's atoms, and its marks are the means around their 10% and 90% points. Its count includes its share of the bonds, so a formally empty shell has one too.", "Energies are from the Fermi level, and states are counted down to −17 eV. A shell may have gaps between its marks, so its centre is a mean and needn't be a level. Weight in a distant band can pull a mark far out, and the centre too.", "Densities of states are of both spins, and are converged to about 5%, except beside narrow peaks and in dips. Those at the Fermi level are averaged over about 0.1 eV, so beside a steep edge they take in its tail.", "The rest of the states lies in shells that aren't named, such as most elements' outer s, or in no orbital, as between the atoms. Most metals' empty p shells aren't projected on, so their neighbours' counts and shares take in part of that weight.", "The d shell of Sc is wide enough to take in part of the neighbours' states, so its weight in the filled states and at the Fermi level can be too high."], "values": {"filled_shells": {"Sc 3d": {"electrons_per_atom": 1.8, "centre_eV": -2.69, "lower_mark_eV": -7.7, "upper_mark_eV": -0.3}, "Ti 3d": {"electrons_per_atom": 2.8, "centre_eV": -3.08, "lower_mark_eV": -8.7, "upper_mark_eV": -0.5}, "C 2p": {"electrons_per_atom": 3.3, "centre_eV": -3.81, "lower_mark_eV": -7.5, "upper_mark_eV": -1.7}}, "states_at_the_fermi_level_per_eV_per_atom": 0.32, "mean_states_per_eV_per_atom_in_ranges_from_the_fermi_level": {"−1.5 to 0 eV": 0.23, "−0.3 to 0 eV": 0.35, "0 to 0.3 eV": 0.31, "0 to 1.5 eV": 0.28}, "shares_at_the_fermi_level_percent": {"Ti 3d": 46, "Sc 3d": 42, "C 2p": 8, "the rest": 4}, "states_at_the_fermi_level_per_eV_per_atom_of_its_element": {"Sc 3d": 0.54, "Ti 3d": 0.6, "C 2p": 0.05}}, "structure": {"cell": {"a": 3.378, "c": 9.196}, "sites": [["Sc", "2a", 0, 0, 0], ["Ti", "2c", "1/3", "2/3", 0.25], ["C", "4f", "1/3", "2/3", 0.6594]], "relaxed_in": "r²SCAN", "starting_structure": "a calculated one from the Alexandria database"}, "ground_state": {"method": "r²SCAN", "program": "our DFT code", "energy_above_hull_meV_per_atom": 55, "magnetic_order": "none"}, "notes_on_the_results": {"notes": ["Within 1.5 eV of the Fermi level the density of states, per eV and atom and averaged over about 0.1 eV, is highest (0.42) at the lower end of that range. Within 1.5 eV of the Fermi level it is lowest (0.11) at −1.15 eV."]}, "run_times": {"this_property": ["Our DFT code, r²SCAN single point with density of states (8 atoms, 576 k-points, 3,388-point k-mesh for the density of states): 19 s on 4 vCPUs (AMD EPYC)."]}}